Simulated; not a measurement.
{"step": "CH3C(CH)CH2* → CH3C(C)CH2* + H*", "face": "RuAl(100)", "about": "Part of a network of reactions for the thermal atomic layer deposition of RuAl on itself. The slab was cut from the crystal at rev-vdW-DF2's lattice (a = 2.993 Å), and is 8.8 Å thick, with its lowest 57% of atoms held and Al outermost. In rev-vdW-DF2 it had the lowest surface energy of 8 endings of 5 low-index faces that aren't polar, each in its smallest cell, at chemical potentials midway between those of the film's equilibria with its two neighbouring solids. In rev-vdW-DF2's tests of this slab with Cl, CO and an adatom, a finer k-mesh than the energies' moved an energy of adsorption by up to 0.02 eV (0.9%), a wider cell (where the site was the same) by 0.02 eV (0.9%), and more held layers by 0.02 eV (1.2%), where the percentages are of those energies' mean size.", "method": "Plane-wave PAW DFT in our DFT code. rev-vdW-DF2 made the structures and vibrations, from starts that learned potentials proposed, and r²SCAN+rVV10, optB88-vdW and RPBE are single points on those structures. optB88-vdW is close kin to rev-vdW-DF2, so their agreement shows little, and RPBE has no dispersion, so it binds large fragments too weakly. A star marks what is adsorbed. Each fragment is alone in its cell on a clean face, where a film that grows is crowded and rough. Energies are electronic, with no zero-point energy unless they say so. The slab is Al48Ru36, with its lowest 48 atoms held, in a cell of 1.07 nm² by 27.5 Å, with a dipole correction. Its k-mesh is 2×2 shifted for structures and 3×3 for energies, which are extrapolated from a Gaussian smearing of 0.2 eV. Each energy had a search for lower electronic states. rev-vdW-DF2's also tested for a magnet, and the other methods have spin only where it found one. Wavenumbers are with the slab held still, so by the reduced mass the stretch of a bond to one of its atoms is too low, by up to about half where that atom is much the lighter. Reactants and products are each at their lowest found, and apart, from runs that aren't among those timed here. Atoms count as bonded within 1.22 times the sum of their covalent radii plus 0.1 Å, and hollows of different stacking aren't told apart.", "search": "The learned potential PET-MAD began 18 scans and 40 guesses with the bonds half made, and refined the lowest, which it also tried at 24 other places. Another learned potential climbed from 32 copies of the lowest tops. DFT tried 2 of the lowest paths, and a lower one may exist. Moves between sites and conformers are taken to be faster than the step. One calculator jumped between all these structures, which is the likely cause of any warning on its trajectory's energy.", "known_errors": ["Against 15 barriers of small molecules on Ru, Rh, Ir and NiAl, derived from measurements (three are those of functionals that match molecular beams, one of them RPBE), the mean absolute error was 0.41 eV (46% of the mean size) in rev-vdW-DF2, 0.50 (55%) in r²SCAN+rVV10, 0.35 (39%) in optB88-vdW and 0.16 (18%) in RPBE. On average rev-vdW-DF2 put the 7 from the gas 0.56 eV (77%) too low, the 5 splittings on the surface 0.29 eV (31%) too low and the 3 recombinations 0.28 eV (22%) too high. In rev-vdW-DF2, 29 differences between them of over 0.2 eV (0.87 on average) were 58% off, and 86% had the right sign. So rev-vdW-DF2 missed our pass mark (0.2 eV and 25%, with differences under 50% off and 85% right in sign). RPBE met it. Trends between faces are barely tested. No measured case had a halogen, a precursor or a large ligand, or was on Mo or a silicide.", "A random 162 steps were searched again on PET-MAD alone, about three times as hard and from another seed. In rev-vdW-DF2 its top was over 0.1 eV lower (about 14% of a typical barrier) in 24, and that much higher in 11. Only 10 of the lower ones were converged saddles that lead to the products, and those were at most 0.5 eV lower.", "As a test of the program alone, VASP made r²SCAN+rVV10 single points on the same structures for 1099 steps of smaller fragments without spin. Its barriers differed from our DFT code's by a mean 0.004 eV (0.6% of their mean size), and by at most 0.03."], "outcome": "The top is a saddle that was converged on DFT's forces, with a negative curvature along its mode. DFT relaxations from its two sides gave the structures before and after it. Those could stop at 0.05 eV/Å, so either may be a shelf and no true minimum.", "top_above_the_reactants_eV": {"rev-vdW-DF2": 1.06, "r²SCAN+rVV10": 1.17, "optB88-vdW": 1.11, "RPBE": 1.28, "range": "0.22 eV, 19% of their mean size (0.11 eV without RPBE)"}, "reaction_energy_eV": {"rev-vdW-DF2": 0.49, "r²SCAN+rVV10": 0.59, "optB88-vdW": 0.49, "RPBE": 0.56, "range": "0.10 eV, 19% of their mean size (0.10 eV without RPBE)", "signs": "agree"}, "rates": {"about": "By transition-state theory, at kT/h over the highest in free energy of the top and the two sides, with no tunnelling, diffusion or count of equivalent paths. Where two fragments meet, a constant is per site, and is to be multiplied by both coverages. The adsorbate's atoms vibrate harmonically on a rigid slab, with imaginary modes and those under 50 cm⁻¹ raised to that, which understates the entropy of what is loosely bound.", "°C": [200, 300, 400], "forward": {"rev-vdW-DF2_zero_point_change_to_the_top_eV": -0.16, "rev-vdW-DF2_prefactor_over_the_top_at_300_°C_per_s": "3.2e+12", "log10_rate_constant_per_s": {"rev-vdW-DF2": [2.9, 4.6, 5.8], "r²SCAN+rVV10": [1.7, 3.6, 5.0], "optB88-vdW": [2.3, 4.2, 5.4], "RPBE": [0.6, 2.7, 4.2], "range": [2.3, 1.9, 1.6], "range_without_RPBE": [1.2, 1.0, 0.8]}}, "backward": {"rev-vdW-DF2_zero_point_change_to_the_top_eV": -0.02, "rev-vdW-DF2_prefactor_over_the_top_at_300_°C_per_s": "1.2e+12", "log10_rate_constant_per_s": {"rev-vdW-DF2": [6.2, 7.3, 8.0], "r²SCAN+rVV10": [6.0, 7.1, 7.8], "optB88-vdW": [5.6, 6.8, 7.6], "RPBE": [4.7, 6.0, 6.9], "range": [1.5, 1.3, 1.1], "range_without_RPBE": [0.6, 0.5, 0.4]}}}, "in_rev-vdW-DF2": {"apart": {"CH3C(CH)CH2*": "C to 2 Al; C to 1 Al", "CH3C(C)CH2*": "C to 3 Al and 1 Ru; C to 1 Al", "H*": "H to 1 Al"}, "along_the_path": {"before": {"eV_against_the_top_on_the_structures_mesh": -0.5, "parting_C1–H2_Å": 1.16, "bonded": "C to 3 Al and 1 Ru; H to 1 Al; C to 1 Al (×2)"}, "top": {"eV_against_the_top_on_the_structures_mesh": 0.0, "parting_C1–H2_Å": 1.74, "bonded": "C to 3 Al and 1 Ru; H to 1 Al; C to 1 Al (×2)"}, "after": {"eV_against_the_top_on_the_structures_mesh": -0.46, "parting_C1–H2_Å": 2.83, "bonded": "C to 2 Al and 1 Ru; H to 1 Al; C to 1 Al"}}, "at_the_top": {"bonds_to_the_slab_Å": {"C1–Al(s)": [1.95, 2.29, 2.35], "C1–Ru(s)": [2.24], "H2–Al(s)": [1.68], "C3–Al(s)": [2.17], "C4–Al(s)": [2.0]}, "own_bonds_Å": {"C1–C3": 1.44, "C3–C4": 1.52, "C3–C7": 1.52}, "bader_charge_e": -2.7, "bader_charges_e": {"C1": -1.09, "C3": -0.37, "C4": -0.62, "C7": 0.02}, "work_function_eV": {"clean": 3.36, "with_it": 3.99}, "d_band_centre_of_the_bonded_atoms_when_clean_eV": -1.24, "largest_move_of_a_slab_atom_Å": 0.23, "wavenumbers_cm-1": "736i 120 163 180 225 260 346 381 505 538 584 624 701 841 963 971 1034 1070 1113 1260 1337 1371 1424 1428 1570 2835 2881 2922 2951 2985", "structure_Å": "C1 0.00 0.00 0.99; H2 0.49 -1.50 1.72; C3 0.52 0.95 1.94; C4 2.03 0.86 2.11; H5 2.23 -0.01 2.78; H6 2.48 1.75 2.59; C7 -0.28 1.16 3.22; H8 -1.36 1.27 3.02; H9 -0.14 0.29 3.89; H10 0.07 2.06 3.76; Ru(s) 0.49 0.04 -1.19; Al(s) 0.10 2.13 0.18; Al(s) -1.69 -0.39 0.12; Al(s) 0.87 -2.02 0.18; Al(s) 2.60 0.51 0.22"}}, "run_times": ["a search for a fragment's poses with the learned potential PET-MAD (94 atoms): 427 s on 16 vCPUs (AMD EPYC).", "a search for a step's saddles with the learned potential PET-MAD (94 atoms): 1,108 s on 16 vCPUs (AMD EPYC).", "rev-vdW-DF2 search for a saddle and its ends in our DFT code, with the learned potential PET-MAD choosing the steps (94 atoms): 844 s on 16 vCPUs (AMD EPYC).", "rev-vdW-DF2 relaxation of a slab in our DFT code (84 atoms): 28 s on 16 vCPUs (AMD EPYC).", "rev-vdW-DF2 single point on a slab in our DFT code, with a search for lower electronic states, 3 runs (84 to 94 atoms): 16 to 329 s each on 16 vCPUs (AMD EPYC).", "r²SCAN+rVV10 single point on a slab in our DFT code, with a search for lower electronic states, 2 runs (84 to 94 atoms): 105 to 257 s each on 16 vCPUs (AMD EPYC).", "optB88-vdW single point on a slab in our DFT code, with a search for lower electronic states, 2 runs (84 to 94 atoms): 30 to 65 s each on 16 vCPUs (AMD EPYC).", "RPBE single point on a slab in our DFT code, with a search for lower electronic states, 2 runs (84 to 94 atoms): 25 to 48 s each on 16 vCPUs (AMD EPYC).", "searches for saddles and their ends with a learned potential, and not DFT (94 atoms): 19 s on one shared H100.", "rev-vdW-DF2 force constants of an adsorbate by finite differences in our DFT code, 2 runs (94 atoms): 601 to 637 s each on 16 vCPUs (AMD EPYC)."]}